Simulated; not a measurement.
{"title": "Later ligand exchange, on hydroxylated α-Al₂O₃(0001), with 15.3 bridging OH per nm²: first WCl₅ binds at O–H and loses Cl as HCl; and in this step the grafted group loses Cl as HCl to another O–H", "sort": "later ligand exchange", "process": "Steps of this sort occur in a precursor's half-cycle of atomic layer deposition. These molecules and this surface are one of many combinations that were calculated for comparison, and need not be a working process.", "equation": "O–H* + O–WCl₄* → (O)₂WCl₃* + HCl", "notation": "A star marks what is bound to the surface. The atoms before a grafted atom count the surface's hydrogens that its ligands have taken, and it may be bonded to more.", "surface": "hydroxylated α-Al₂O₃(0001), with 15.3 bridging OH per nm², carrying the product of O–H* + WCl₅ → O–WCl₄* + HCl. Its W atom is bonded to one O of the face's own", "molecules": ["WCl₅, tungsten pentachloride", "HCl, hydrogen chloride"], "series": [{"series": "on several surfaces: first WCl₅ binds at X–H and loses Cl as HCl; and in this step the grafted group loses Cl as HCl to another X–H", "what_changes": "the surface", "here": "hydroxylated α-Al₂O₃(0001), with 15.3 bridging OH per nm²"}, {"series": "on hydroxylated α-Al₂O₃(0001), with 15.3 bridging OH per nm²: first MCl₅ binds at O–H and loses Cl as HCl; and in this step the grafted group loses Cl as HCl to another O–H", "what_changes": "the central atom M", "here": "W"}, {"series": "on hydroxylated α-Al₂O₃(0001), with 15.3 bridging OH per nm²: WCl₅ loses one Cl after another, the first as it arrives from the gas", "what_changes": "the number of ligands already lost", "here": 1}], "method": {"slab": "The slab was cut from the bulk crystal, with 4 Al–O₃–Al layers, of which the lowest is held. Each outer Al was replaced by three H. Its back is bare and relaxed. The cell has r²SCAN+rVV10's own lattice constants. For this record DFT relaxed all but the 35 held atoms of the slab's 158 (Al₄₉WH₂₀O₈₄Cl₄), in a periodic cell of 12.58 by 12.58 Å at 120° (1.37 nm²) that is 22.5 Å high.", "dft": "Plane-wave PAW DFT in our DFT code, with a cutoff of 540 eV (around which the plane waves fade out), the Γ point alone, Gaussian smearing of 0.01 eV and a dipole correction. Each gas is one molecule in a box, at the same cutoff. Structures were converged on r²SCAN+rVV10's own forces, to 0.03 eV/Å unless a doubt says otherwise, by our optimiser, in which a learned potential only chooses the next point. Each energy is then a single point with a search for lower electronic states, magnetic ones included. The values in HSE06-D3(BJ), rev-vdW-DF2 and RPBE are such single points on r²SCAN+rVV10's structures, and not those methods' own minima or saddles. RPBE has no dispersion term, so can put a state that dispersion binds, as it does a large adsorbed molecule, far too high.", "search": "Paths were searched with the potential PET-MAD (PET-MAD-S 1.6, learned from r²SCAN without spin), with D3(BJ) added. From 27 choices of reacting atoms it relaxed 200 poses with the bonds half made, tried to climb from 27 of them to saddles, and drove the bonds from 20 other starts, and found 19 paths, repeats included. The choices were of these sorts: at an OH bonded to two Al, with that group's own hydrogen; at an OH bonded to two Al, with the proton of a neighbour, an OH bonded to two Al. A second learned potential made 149 further searches for saddles. 5 of the lowest paths were then tried in DFT. The record gives one that runs downhill from the gas if there is one, and otherwise the lowest, preferring those without side reactions. Each saddle has a negative curvature in DFT, and was followed down on both sides. A lower path, or another reaction altogether, may exist.", "zero_point_terms": "They are harmonic, from the vibrations of 10 atoms at and around the reacting bonds, with all the others held. Each is for r²SCAN+rVV10's own states, and needn't suit a method whose value is between others.", "warnings": "The optimiser's points go through the program's interface for dynamics, which can warn of a trajectory's energy whenever the search jumps to an unrelated structure. A real change of electronic state at a given structure shows against its single point, and is then listed as a doubt."}, "known_errors": ["This sort of step missed our check against measurements. Against 4 measured apparent activation energies, of silanes with silica's OH and of water with Al–CH₃, with zero-point terms added, r²SCAN+rVV10 was off by 0.27 eV on average (31% of their mean size), and too low in 2. On the same structures the error was 0.26 eV (30%) in HSE06-D3(BJ), 0.28 eV (33%) in rev-vdW-DF2, 0.48 eV (56%) in RPBE. Of 5 differences over 0.3 eV between those cases, r²SCAN+rVV10 had the right sign in 3, and was off by 0.45 eV (55%) on average. One reference was measured in supercritical CO₂, and one is our slope through two measured rates. No barrier of a metal precursor, or on a nitride, was checked. As a rough test of energies, one molecule's ligand exchanges in r²SCAN+rVV10 released this share of a whole cycle's measured heat, which includes the film's condensation: 72% for Al₂O₃.", "In 97 random steps of this kind, searched with one potential, a second search with twice the tries found a path more than 0.1 eV lower, or one with no barrier, in 16, where barriers averaged 0.9 eV. Three slower ones hadn't ended, and neither search can find a mechanism that wasn't among its routes.", "On our structures, mostly of non-metals, VASP's single points repeated 133 of r²SCAN+rVV10's barriers to 0.008 eV on average (1% of their mean size), and 159 reaction energies to 0.012 eV (1%). A finer k-mesh moved such values by under 0.01 eV on average (under 1%), and by 0.17 eV at most.", "Energies are electronic ones, extrapolated to no smearing, with no zero-point, thermal or entropy terms and no spin–orbit coupling. They hold for this slab and coverage, and the slab's size wasn't varied for this case."], "reacting_bonds": {"site_and_mechanism": "at an OH bonded to two Al, with that group's own hydrogen", "bonds_to_form": ["H150–Cl155", "W154–O128"], "bonds_to_break": ["O128–H150"], "bonds_free_to_break_or_stay": ["W154–Cl155"]}, "outcome": "Two saddles were found on the path.", "values": [{"quantity": "barrier", "definition": "The energy of saddle 2 less that of the surface before the step. It's the path's largest rise from a minimum to a later saddle.", "eV": {"r²SCAN+rVV10": 0.59, "HSE06-D3(BJ)": 0.74, "rev-vdW-DF2": 0.57, "RPBE": 1.05}, "agreement": "The slab's 3 methods with dispersion span 0.17 eV, or 29% of r²SCAN+rVV10's value.", "zero_point_term_to_add_eV": {"r²SCAN+rVV10": -0.15}}, {"quantity": "reverse barrier", "definition": "The energy of saddle 2 less that of the path's end. It's the largest such rise on the way back from the path's end.", "eV": {"r²SCAN+rVV10": 0.51, "HSE06-D3(BJ)": 0.56, "rev-vdW-DF2": 0.51, "RPBE": 0.69}, "agreement": "The slab's 3 methods with dispersion span 0.05 eV, or 10% of r²SCAN+rVV10's value.", "zero_point_term_to_add_eV": {"r²SCAN+rVV10": -0.02}}, {"quantity": "reaction energy", "definition": "The energy of the products apart less that of the surface before the step. It's negative where the step releases energy. The surface after was relaxed from this path's end, and may not be in its lowest form.", "eV": {"r²SCAN+rVV10": 0.54, "HSE06-D3(BJ)": 0.65, "rev-vdW-DF2": 0.49, "RPBE": 0.43}, "agreement": "The slab's 3 methods with dispersion agree on the sign, and span 0.16 eV, or 30% of r²SCAN+rVV10's value. RPBE, without dispersion, has the same sign as r²SCAN+rVV10.", "zero_point_term_to_add_eV": {"r²SCAN+rVV10": -0.17}}, {"quantity": "reaction energy to the lowest product found", "definition": "The same equation's energy, to the lowest product of a separate search over sites and conformers, which a learned potential proposed and DFT relaxed. No path to that product was calculated. This case's series take this value. Its route or site, before it relaxed: with the W set on three O of the face's, in a search over the places beside its anchor. In it O122 is bonded to W154, Al108 and Al101; W154 is bonded to O122, O114, O133, Cl157, Cl156 and Cl158.", "eV": {"r²SCAN+rVV10": 0.18, "HSE06-D3(BJ)": 0.32, "rev-vdW-DF2": 0.15, "RPBE": 0.16}, "agreement": "The slab's 3 methods with dispersion agree on the sign, and span 0.17 eV, or 94% of r²SCAN+rVV10's value. RPBE, without dispersion, has the same sign as r²SCAN+rVV10."}, {"quantity": "reaction energy before anything leaves", "definition": "The energy of the path's end less that of the surface before the step.", "eV": {"r²SCAN+rVV10": 0.09, "HSE06-D3(BJ)": 0.17, "rev-vdW-DF2": 0.07, "RPBE": 0.36}, "agreement": "The slab's 3 methods with dispersion agree on the sign, and span 0.10 eV. RPBE, without dispersion, has the same sign as r²SCAN+rVV10.", "zero_point_term_to_add_eV": {"r²SCAN+rVV10": -0.13}}, {"quantity": "desorption energy of what leaves", "definition": "The energy of the products apart less that of the path's end. It includes the surface's relaxation afterwards, and no barrier to it was searched for.", "eV": {"r²SCAN+rVV10": 0.46, "HSE06-D3(BJ)": 0.48, "rev-vdW-DF2": 0.42, "RPBE": 0.08}, "agreement": "The slab's 3 methods with dispersion agree on the sign, and span 0.06 eV, or 13% of r²SCAN+rVV10's value. RPBE, without dispersion, has the same sign as r²SCAN+rVV10.", "zero_point_term_to_add_eV": {"r²SCAN+rVV10": -0.04}}], "rate_constants": {"about": "log₁₀ of rates in s⁻¹ over one saddle at one site, by harmonic transition-state theory. Each takes its method's energies, and r²SCAN+rVV10's quantum vibrations of the atoms that the zero-point terms cover, with those under 50 cm⁻¹ raised to that. The spread is that of the methods with dispersion. It isn't the whole error, since tunnelling, other paths, anharmonic motion and the other atoms' entropy are left out. None is given where a barrier is too low for the theory, or from a molecule that the method binds by under 3kT. They haven't been checked against measurements, and aren't rates of growth or etching.", "tables": [{"of": "From the surface before the step over saddle 2.", "rates": [{"celsius": 100, "log10_per_second": {"r²SCAN+rVV10": 6.3, "HSE06-D3(BJ)": 4.4, "rev-vdW-DF2": 6.6, "RPBE": 0.1}, "spread_in_decades": 2.2}, {"celsius": 200, "log10_per_second": {"r²SCAN+rVV10": 7.6, "HSE06-D3(BJ)": 6.1, "rev-vdW-DF2": 7.8, "RPBE": 2.8}, "spread_in_decades": 1.7}, {"celsius": 300, "log10_per_second": {"r²SCAN+rVV10": 8.5, "HSE06-D3(BJ)": 7.2, "rev-vdW-DF2": 8.7, "RPBE": 4.5}, "spread_in_decades": 1.5}, {"celsius": 400, "log10_per_second": {"r²SCAN+rVV10": 9.1, "HSE06-D3(BJ)": 8.0, "rev-vdW-DF2": 9.2, "RPBE": 5.7}, "spread_in_decades": 1.2}]}, {"of": "Backwards from the path's end over saddle 2. The molecule can desorb instead, so this doesn't rank gases by how readily they react.", "rates": [{"celsius": 100, "log10_per_second": {"r²SCAN+rVV10": 5.3, "HSE06-D3(BJ)": 4.5, "rev-vdW-DF2": 5.2, "RPBE": null}, "spread_in_decades": 0.8}, {"celsius": 200, "log10_per_second": {"r²SCAN+rVV10": 6.6, "HSE06-D3(BJ)": 6.0, "rev-vdW-DF2": 6.6, "RPBE": null}, "spread_in_decades": 0.6}, {"celsius": 300, "log10_per_second": {"r²SCAN+rVV10": 7.5, "HSE06-D3(BJ)": 7.0, "rev-vdW-DF2": 7.5, "RPBE": null}, "spread_in_decades": 0.5}, {"celsius": 400, "log10_per_second": {"r²SCAN+rVV10": 8.1, "HSE06-D3(BJ)": 7.7, "rev-vdW-DF2": 8.1, "RPBE": null}, "spread_in_decades": 0.4}]}]}, "notes": ["Where two minima follow each other on the path, the saddle between them wasn't located. They can differ in conformation or in bonding."], "states": {"about": "All of these are r²SCAN+rVV10's, unless a key names another method. An atom's number is its place in the cell, and a bonded neighbour is any atom within about 1.3 times the sum of the covalent radii, which at a saddle can be a mere contact. Energies count from the surface before the step, with any arriving gas far away. An imaginary wavenumber is from DFT's curvature along a direction that the optimiser's model gave, so its size is a lower limit. Stiff vibrations are the harmonic ones above 1300 cm⁻¹, of the atoms around the reacting bonds alone. Atoms' moments are Hirshfeld's. A slab's gap and edges are those of the whole thin slab at its k-points, surface states and underside included, so they aren't the material's own. Where a molecule has no bound empty level, its LUMO is a state of its box. The dipole is the whole cell's, and is positive where its positive end is on top.", "in_order": [{"state": "the surface before the step", "is": "a minimum", "energy_eV": 0.0, "lengths_Å": {"H150–Cl155": 3.01, "W154–O128": 3.59, "O128–H150": 0.97, "W154–Cl155": 2.34}, "stiff_vibrations_per_cm": [3634], "bonded_neighbours_Å": {"O128": "H150 0.97, Al109 1.82, Al100 1.88", "H150": "O128 0.97", "W154": "O114 1.73, Cl156 2.31, Cl158 2.33, Cl155 2.34, Cl157 2.34", "Cl155": "W154 2.34"}, "bader_charges_e": {"O128": -1.5, "H150": 0.62, "W154": 2.39, "Cl155": -0.56}, "moments_muB": {"cell": 1.0, "W154": 0.77}, "gap_eV": {"r²SCAN+rVV10": 1.73, "HSE06-D3(BJ)": 2.76}, "band_edges_from_the_vacuum_eV": {"r²SCAN+rVV10": {"highest_filled": -5.6, "lowest_empty": -3.87}, "HSE06-D3(BJ)": {"highest_filled": -6.33, "lowest_empty": -3.57}}, "dipole_e_Å": -0.23}, {"state": "the path's start", "is": "a minimum", "energy_eV": 0.0, "lengths_Å": {"H150–Cl155": 3.8, "W154–O128": 3.7, "O128–H150": 0.97, "W154–Cl155": 2.33}}, {"state": "saddle 1", "is": "a saddle", "energy_eV": 0.23, "lengths_Å": {"H150–Cl155": 2.83, "W154–O128": 2.89, "O128–H150": 0.97, "W154–Cl155": 2.36}, "angles_deg": {"O128–H150–Cl155": 103, "W154–Cl155–H150": 73, "H150–O128–W154": 95, "Cl155–W154–O128": 74}, "imaginary_wavenumber_per_cm": 22, "stiff_vibrations_per_cm": [3573], "bonded_neighbours_Å": {"O128": "H150 0.97, Al109 1.82, Al100 1.90", "H150": "O128 0.97", "W154": "O114 1.77, Cl156 2.30, Cl157 2.32, Cl155 2.36, Cl158 2.38", "Cl155": "W154 2.36"}, "bader_charges_e": {"O128": -1.5, "H150": 0.63, "W154": 2.42, "Cl155": -0.56}, "moments_muB": {"cell": 1.0, "W154": 0.78}, "gap_eV": {"r²SCAN+rVV10": 1.75, "HSE06-D3(BJ)": 2.83}, "dipole_e_Å": -0.4}, {"state": "intermediate 1", "is": "a minimum", "energy_eV": 0.06, "lengths_Å": {"H150–Cl155": 3.1, "W154–O128": 2.33, "O128–H150": 0.98, "W154–Cl155": 2.34}, "other_bonds_since_the_reactants": "Al100–O114 and O121–W154 formed"}, {"state": "intermediate 2", "is": "a minimum", "energy_eV": 0.37, "lengths_Å": {"H150–Cl155": 1.94, "W154–O128": 2.06, "O128–H150": 1.03, "W154–Cl155": 4.01}, "other_bonds_since_the_reactants": "Al100–O114 and O121–W154 formed, and Al100–O128 parted"}, {"state": "saddle 2", "is": "a saddle", "energy_eV": 0.59, "lengths_Å": {"H150–Cl155": 1.39, "W154–O128": 1.96, "O128–H150": 1.54, "W154–Cl155": 3.82}, "angles_deg": {"O128–H150–Cl155": 175, "W154–Cl155–H150": 29, "H150–O128–W154": 100, "Cl155–W154–O128": 49}, "imaginary_wavenumber_per_cm": 109, "stiff_vibrations_per_cm": [1593], "bonded_neighbours_Å": {"O128": "Al109 1.89, W154 1.96", "H150": "Cl155 1.39", "W154": "O114 1.86, O128 1.96, O121 2.21, Cl156 2.26, Cl158 2.33, Cl157 2.37", "Cl155": "H150 1.39"}, "bader_charges_e": {"O128": -1.33, "H150": 0.44, "W154": 2.56, "Cl155": -0.5}, "moments_muB": {"cell": 1.0, "W154": 0.74}, "gap_eV": {"r²SCAN+rVV10": 0.89, "HSE06-D3(BJ)": 2.01}, "dipole_e_Å": -0.57, "other_bonds_since_the_reactants": "Al100–O114 and O121–W154 formed, and Al100–O128 parted"}, {"state": "the path's end", "is": "a minimum", "energy_eV": 0.09, "lengths_Å": {"H150–Cl155": 1.3, "W154–O128": 1.83, "O128–H150": 3.56, "W154–Cl155": 4.52}, "stiff_vibrations_per_cm": [2698], "bonded_neighbours_Å": {"O128": "W154 1.83, Al109 1.85, Al100 2.21", "H150": "Cl155 1.30", "W154": "O128 1.83, O114 1.94, O121 2.19, Cl156 2.30, Cl157 2.31, Cl158 2.43", "Cl155": "H150 1.30"}, "bader_charges_e": {"O128": -1.28, "H150": 0.35, "W154": 2.57, "Cl155": -0.35}, "moments_muB": {"cell": 1.0, "W154": 0.76}, "gap_eV": {"r²SCAN+rVV10": 1.18, "HSE06-D3(BJ)": 2.3}, "dipole_e_Å": -0.34, "other_bonds_since_the_reactants": "Al100–O114 and O121–W154 formed"}, {"state": "the surface after the step", "is": "a minimum", "lengths_Å": {"W154–O128": 1.85}, "bonded_neighbours_Å": {"O128": "Al109 1.85, Al100 2.12, W154 1.85", "W154": "O128 1.85, O114 1.93, O121 2.21, Cl156 2.27, Cl157 2.30, Cl158 2.44"}, "bader_charges_e": {"O128": -1.31, "W154": 2.56}, "moments_muB": {"cell": 1.0, "W154": 0.76}, "gap_eV": {"r²SCAN+rVV10": 1.1, "HSE06-D3(BJ)": 2.22}, "band_edges_from_the_vacuum_eV": {"r²SCAN+rVV10": {"highest_filled": -5.08, "lowest_empty": -3.99}, "HSE06-D3(BJ)": {"highest_filled": -5.85, "lowest_empty": -3.63}}, "dipole_e_Å": -0.3, "other_bonds_since_the_reactants": "Al100–O114 and O121–W154 formed"}, {"state": "the leaving gas", "is": "a molecule of HCl", "lengths_Å": {"H150–Cl155": 1.28}, "stiff_vibrations_per_cm": [2972], "bonded_neighbours_Å": {"H150": "Cl155 1.28", "Cl155": "H150 1.28"}, "bader_charges_e": {"H150": 0.29, "Cl155": -0.29}, "homo_lumo_gap_eV": {"r²SCAN+rVV10": 7.77, "HSE06-D3(BJ)": 8.29}}]}, "structures": {"about": "Positions in Å of the reacting groups and the atoms that hold them, with the vacuum along +z. The slab is periodic in its plane, so two bonded atoms may be printed a cell apart. The minima and saddles are r²SCAN+rVV10's.", "the path's start": "Al100 1.82 5.08 11.25; Al109 3.60 3.13 11.72; O114 1.66 6.94 13.22; O121 0.67 4.40 12.54; O128 3.14 4.70 12.53; H150 3.89 5.32 12.59; W154 1.57 7.01 14.95; Cl155 3.72 7.49 15.70; Cl156 1.07 9.23 15.55; Cl157 -0.62 6.59 15.58; Cl158 1.98 4.83 15.61", "saddle 1": "Al100 1.83 5.13 11.27; Al109 3.59 3.12 11.71; O114 1.68 6.76 12.96; O121 0.68 4.45 12.61; O128 3.17 4.69 12.54; H150 3.94 5.28 12.57; W154 1.71 6.09 14.60; Cl155 3.97 6.10 15.28; Cl156 1.65 8.08 15.75; Cl157 -0.47 5.88 15.35; Cl158 1.86 3.84 15.37", "saddle 2": "Al100 1.72 5.25 11.12; Al109 3.60 3.18 11.81; O114 1.68 6.52 12.59; O121 0.72 4.34 12.57; O128 3.27 4.51 13.12; H150 4.23 4.18 14.27; W154 1.86 5.45 14.10; Cl155 5.07 3.75 15.30; Cl156 3.28 6.60 15.43; Cl157 0.09 6.57 15.23; Cl158 1.37 3.54 15.33", "the path's end": "Al100 1.77 5.24 11.18; Al109 3.60 3.12 11.71; O114 1.64 6.55 12.63; O121 0.71 4.27 12.61; O128 3.16 4.59 12.76; H150 4.97 4.77 15.82; W154 2.04 5.27 14.03; Cl155 6.09 4.14 15.67; Cl156 3.39 6.51 15.41; Cl157 0.11 5.58 15.26; Cl158 2.53 3.30 15.35"}, "run_times": ["search for the lowest product with the learned potential PET-MAD and D3(BJ), 2 runs (158 to 160 atoms): 530 to 644 s each on 16 vCPUs (AMD EPYC).", "first guesses at the step's saddles with the learned potential PET-MAD and D3(BJ), 2 runs (158 to 160 atoms): 344 to 825 s each on 16 vCPUs (AMD EPYC, Intel Xeon).", "relaxations with a learned potential, and not DFT, 2 runs (156 to 158 atoms): 17 to 44 s each on one shared H100.", "checks of the proposed structures with the learned potential PET-MAD and D3(BJ), 3 runs (158 to 160 atoms): 46 to 158 s each on 8 vCPUs (AMD EPYC, Intel Xeon).", "r²SCAN+rVV10 relaxation in our DFT code, with the learned potential PET-MAD choosing the steps, 13 runs (154 to 158 atoms): 35 to 378 s each on 16 vCPUs (AMD EPYC, Intel Xeon).", "r²SCAN+rVV10 single point in our DFT code, with a search for lower electronic states, 19 runs (154 to 158 atoms): 46 to 254 s each on 16 vCPUs (AMD EPYC, Intel Xeon, Intel Xeon 6975P-C).", "r²SCAN+rVV10 relaxation of a molecule in our DFT code, with the learned potential PET-MAD choosing the steps, 2 runs (2 to 6 atoms): 17 to 123 s each on 8 vCPUs (AMD EPYC, Intel Xeon).", "r²SCAN+rVV10 single point of a molecule in our DFT code, with a search for lower electronic states, 2 runs (2 to 6 atoms): 21 to 49 s each on 8 vCPUs (AMD EPYC).", "relaxations with the learned potential PET-MAD and D3(BJ), 2 runs (156 to 158 atoms): 122 to 141 s each on 16 vCPUs (Intel Xeon).", "search for the step's paths with the learned potential PET-MAD and D3(BJ) (158 atoms): 4,349 s on 16 vCPUs (Intel Xeon).", "searches for saddles and their ends with a learned potential, and not DFT, 3 runs (158 atoms): 19 to 250 s each on one shared H100.", "turning groups about their bonds, with no energies: 2 s on 4 vCPUs (Intel Xeon).", "r²SCAN+rVV10 search for saddles and their ends in our DFT code, with the learned potential PET-MAD choosing the steps (158 atoms): 3,504 s on 16 vCPUs (Intel Xeon).", "rev-vdW-DF2 single point in our DFT code, with a search for lower electronic states, 2 runs (156 to 158 atoms): 94 to 240 s each on 16 vCPUs (Intel Xeon).", "RPBE single point in our DFT code, with a search for lower electronic states, 2 runs (156 to 158 atoms): 44 to 81 s each on 16 vCPUs (AMD EPYC, Intel Xeon).", "HSE06-D3(BJ) single point in our DFT code, with a search for lower electronic states, 2 runs (156 to 158 atoms): 16 to 35 s each on one H100.", "rev-vdW-DF2 single point of a molecule in our DFT code, with a search for lower electronic states (2 atoms): 43 s on 8 vCPUs (Intel Xeon).", "RPBE single point of a molecule in our DFT code, with a search for lower electronic states (2 atoms): 13 s on 8 vCPUs (Intel Xeon).", "HSE06-D3(BJ) single point of a molecule in our DFT code, with a search for lower electronic states (2 atoms): 22 s on 8 vCPUs (Intel Xeon).", "rev-vdW-DF2 single points on 4 structures in our DFT code, with a search for lower electronic states (158 atoms): 370 s on 16 vCPUs (Intel Xeon).", "RPBE single points on 4 structures in our DFT code, with a search for lower electronic states (158 atoms): 179 s on 16 vCPUs (AMD EPYC).", "HSE06-D3(BJ) single points on 4 structures in our DFT code, with a search for lower electronic states (158 atoms): 54 s on one H100.", "r²SCAN+rVV10 force constants by finite differences in our DFT code, 5 runs (156 to 158 atoms): 887 to 1,241 s each on 16 vCPUs (AMD EPYC, Intel Xeon).", "r²SCAN+rVV10 force constants by finite differences in our DFT code (2 atoms): 23 s on 8 vCPUs (AMD EPYC)."]}